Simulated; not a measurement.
{"formula": "SrCu3Ge2", "space_group": "C2/m", "property": "Bader charges", "method": {"name": "r²SCAN, with Bader's analysis of the density", "program": "our DFT code", "known_error": "In our tests on over 100 crystals, our DFT code's and VASP's mean charges of an element differed by 0.01 e in the median, and by about 0.3 e at most, in perchlorates, where our DFT code's match a calculation with all the electrons."}, "notes": ["Sites are numbered by element in the order of the structure's list, and are given only where an element's atoms differ by 0.05 e or more.", "A Bader charge is not an oxidation state: in a salt it's usually smaller, and in an alloy it also counts how the atoms share the space.", "Our own script averages the atoms' charges, and gives any maximum of the density on a bond between two like atoms of a non-metal or metalloid to those atoms.", "Electrons between the atoms, as in an electride, count as an atom's unless the density has a maximum there."], "structure": {"cell": {"a": 15.727, "b": 4.081, "c": 7.242, "beta": 114.13}, "sites": [["Sr", "4i", 0.1513, 0, 0.072], ["Cu", "4i", 0.0307, 0, 0.37], ["Cu", "4i", 0.3117, 0, 0.5465], ["Cu", "4i", 0.4138, 0, 0.3594], ["Ge", "4i", 0.1841, 0, 0.6565], ["Ge", "4i", 0.4773, 0, 0.8053]], "relaxed_in": "r²SCAN", "starting_structure": "a calculated one from the Alexandria database"}, "values": {"mean_charges_e": {"Sr": 1.37, "Cu": -0.09, "Ge": -0.54}, "charges_of_unlike_sites_e": {"Cu1": -0.1, "Cu2": -0.12, "Cu3": -0.07}, "mean_basin_volumes_Å3": {"Sr": 19.1, "Cu": 14.3, "Ge": 22.0}}, "ground_state": {"method": "r²SCAN", "program": "our DFT code", "energy_above_hull_meV_per_atom": 56, "magnetic_order": "none"}, "run_times": {"this_property": ["Our DFT code, r²SCAN single point with Bader charges (12 atoms, 432 k-points): 26 s on 16 vCPUs (Intel Xeon)."]}}